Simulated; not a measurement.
{"formula": "ScFeRh4Al2", "space_group": "P4/mmm", "property": "plasma frequency and Fermi velocity", "method": {"name": "r²SCAN", "program": "The DFT code and BoltzTraP2 26.3.1", "known_error": "In our tests on 28 metals, its plasma frequencies missed the measured ones by 13% in the median and were mostly too high, most of all in the magnets Fe and FeSn, at 1.7 and 2.6 times the measured."}, "notes": ["BoltzTraP2 interpolated the bands from 612 irreducible k-points. The sums over the Fermi surface are at 300 K, without spin–orbit coupling. The plasma frequency is Drude's, unscreened. All electrons are taken to have one mean free path λ, which isn't calculated. Correlations that make electrons heavier are left out.", "These are the figures of the magnetic order that is given, and can change much with that order.", "The remaining notes are on the crystal's structure and ground state.", "r²SCAN can give a metal moments that are too large, or that the real one lacks, and can choose the wrong order."], "values": {"plasma_frequency_eV": 1.7, "rms_fermi_velocity_1e5_m_per_s": 2.86, "resistivity_times_mean_free_path_1e-16_ohm_m2": 55.4, "lowest_plasma_frequency_eV": 1.54, "highest_plasma_frequency_eV": 1.77, "resistivity_times_mean_free_path_along_best_axis_1e-16_ohm_m2": 49.1, "resistivity_times_mean_free_path_along_worst_axis_1e-16_ohm_m2": 74.7}, "structure": {"cell": {"a": 4.288, "c": 6.098}, "sites": [["Sc", "1a", 0, 0, 0], ["Fe", "1d", 0.5, 0.5, 0.5], ["Rh", "4i", 0, 0.5, 0.2607], ["Al", "1b", 0, 0, 0.5], ["Al", "1c", 0.5, 0.5, 0]], "relaxed_in": "r²SCAN", "starting_structure": "a calculated one from the Open Quantum Materials Database"}, "ground_state": {"method": "r²SCAN", "program": "dft", "energy_above_hull_meV_per_atom": 0, "magnetic_order": "antiferromagnetic"}, "notes_on_the_results": {"notes": ["The plasma frequency is 1.77 eV in the ab plane and 1.54 along c, with a root mean square of 1.70. On their own k-mesh, these sums have 0.19 states per eV and atom at the Fermi level.", "The resistivity times λ is 49.1 × 10⁻¹⁶ Ω m² in the ab plane and 74.7 along c, with a harmonic mean of 55.4."]}, "run_times": {"this_property": ["r²SCAN single point with band energies, 8 runs (16 atoms, 384 k-points, spin-polarised): from 18 s (bands at 45 k-points) to 56 s (bands at 320 k-points) on 16 vCPUs (AMD EPYC), summing to 5.1 min.", "BoltzTraP2, band interpolation and Boltzmann transport, 4 runs (16 atoms, 20 bands): from 5 s (45 irreducible k-points) to 10 s (612 irreducible k-points) on 4 vCPUs (AMD EPYC), summing to 28 s.", "Together these used 83 vCPU-minutes."]}}